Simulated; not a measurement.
{"step": "Si3H8* → SiH3SiH2SiH2* + H*", "covered_by": "F*, 20 in the cell, or 14.8 a nm²", "face": "Mo₃Si(110)", "about": "Part of a network of reactions for the thermal atomic layer deposition of Mo3Si on itself. The slab was cut from the crystal at rev-vdW-DF2's lattice (a = 4.891 Å), and is 6.7 Å thick, with its lowest 44% of atoms held and Si outermost. In rev-vdW-DF2 it had the lowest surface energy of 15 endings of 5 low-index faces that aren't polar, each in its smallest cell, at chemical potentials midway between those of the film's equilibria with its two neighbouring solids. In rev-vdW-DF2's tests of this slab with Cl, CO and an adatom, a finer k-mesh than the energies' moved an energy of adsorption by up to 0.008 eV (0.5%), a wider cell (where the site was the same) by 0.005 eV (0.3%), and more held layers by 0.05 eV (3.1%), where the percentages are of those energies' mean size.", "method": "Plane-wave PAW DFT in our DFT code. rev-vdW-DF2 made the structures and vibrations, from starts that learned potentials proposed, and r²SCAN+rVV10, optB88-vdW and RPBE are single points on those structures. optB88-vdW is close kin to rev-vdW-DF2, so their agreement shows little. RPBE has no dispersion, so it binds large fragments too weakly, to the slab and to each other. A star marks what is adsorbed. Energies are electronic, with no zero-point energy unless they say so. PET-MAD ran with D3 dispersion. The slab is Mo48Si24, with its lowest 32 atoms held, in a cell of 1.35 nm² by 25 Å, with a dipole correction. Its k-mesh is 2×2 shifted for structures and 3×3 shifted for energies, which are extrapolated from a Gaussian smearing of 0.2 eV. Each energy had a search for lower electronic states. rev-vdW-DF2's also tested for a magnet, and the other methods have spin only where it found one. In a bond or a structure the slab's atoms are marked (s) and the layer's (l), and z is from the slab's highest atom under the layer alone. Atoms count as bonded within 1.22 times the sum of their covalent radii plus 0.1 Å, and hollows of different stacking aren't told apart. Wavenumbers are with the slab held still, so by the reduced mass the stretch of a bond to one of its atoms is too low, by up to about half where that atom is much the lighter. The layer is held still too, so the stretch of a heavy atom's bond to one of its light atoms can be several times too low. The layer's copies are spectators, and whatever the equation names is added to them. Every structure has that same count, which stay whole on the slab but are arranged anew, and its energy is taken against the layer alone, as its own search arranged it, which needn't be the lowest way. What is added can squeeze the spectators into the rest of a small cell, which can cost more than on a wide face at this coverage. Only a metal atom that is added, bare or in a complex, may bond to spectators, and not if one of its ligands is their like. Any other bond to one counts as another species, and so as another step. Whether such a layer would form, or last at a process's temperature, isn't tested here. Each reactant and product is at its lowest found, in a cell of its own with the whole layer. But Si3H8* was sought by landing the free molecule, so a lower form may lie behind a barrier. A path may pass through such a form, and the values still count from the given one.", "the_layer_alone_in_rev-vdW-DF2": {"copies_by_their_bonds": {"F to 1 Mo and 1 Si": 13, "F to 1 Si": 7}, "it_rebuilds_the_face": "It moves atoms of the slab by up to about 1.2 Å."}, "search": "The learned potential PET-MAD began 18 scans and 40 guesses with the bonds half made, tried tops in 64 further arrangements of the spectators, and refined the lowest. DFT tried 3 of its lowest paths, and a lower one may exist. Moves between sites, of the spectators too, are taken to be faster than the step.", "known_errors": ["Against 15 barriers of small molecules on Ru, Rh, Ir and NiAl, derived from measurements (three are those of functionals that match molecular beams, one of them RPBE), the mean absolute error was 0.41 eV (46% of the mean size) in rev-vdW-DF2, 0.50 (55%) in r²SCAN+rVV10, 0.35 (39%) in optB88-vdW and 0.16 (18%) in RPBE. On average rev-vdW-DF2 put the 7 from the gas 0.56 eV (77%) too low, the 5 splittings on the surface 0.29 eV (31%) too low and the 3 recombinations 0.28 eV (22%) too high. In rev-vdW-DF2, 29 differences between them of over 0.2 eV (0.87 on average) were 58% off, and 86% had the right sign. So rev-vdW-DF2 missed our pass mark (0.2 eV and 25%, with differences under 50% off and 85% right in sign). RPBE met it. Trends between faces are barely tested. No measured case had a halogen, a precursor or a large ligand, or was on Mo or a silicide.", "That check is of clean faces. Among spectators only two values were checked, water's binding among O on Ru and CO's barrier to burning among O on Rh (with 0.44 of a layer, against the measured 0.5), and the mean absolute error was 0.18 eV (20% of the mean size) in rev-vdW-DF2, 0.33 (37%) in r²SCAN+rVV10, 0.18 (21%) in optB88-vdW and 0.27 (30%) in RPBE. These are too few for a pass.", "A lower arrangement may exist. A fragment that is no step's reactant has seldom had such a start.", "Of 161 random states and tops on covered faces, a search twice as long from another seed found one lower by over 0.1 eV for 29 (18%), by 1.12 eV at most, and only a higher one for 25. It found one for 1 of the 2 that had none.", "In 14 random cases with no spin in the narrower cells, VASP's r²SCAN+rVV10 gave the saddles' heights over their two ends within 0.008 eV of this program's on average (1.0% of their mean size), and 0.04 eV at worst."], "outcome": "The top is a saddle that was converged on DFT's forces, with a negative curvature along its mode. DFT relaxations from its two sides gave the structures before and after it. Those could stop at 0.05 eV/Å, so either may be a shelf and no true minimum.", "top_above_the_reactants_eV": {"covered": {"r²SCAN+rVV10": 0.41, "optB88-vdW": 0.74, "RPBE": 1.3}, "clean": {"rev-vdW-DF2": 0.17, "r²SCAN+rVV10": 0.2, "optB88-vdW": 0.17, "RPBE": 0.17}}, "top_above_the_free_molecule_eV": {"covered": {"r²SCAN+rVV10": -0.02, "optB88-vdW": 0.17, "RPBE": 1.58, "signs": "too near zero to tell"}, "clean": {"rev-vdW-DF2": -1.99, "r²SCAN+rVV10": -2.06, "optB88-vdW": -1.79, "RPBE": -0.78}}, "top_above_the_products_eV": {"covered": {"r²SCAN+rVV10": 0.98, "optB88-vdW": 0.89, "RPBE": 0.89}, "clean": {"rev-vdW-DF2": 0.23, "r²SCAN+rVV10": 0.34, "optB88-vdW": 0.12, "RPBE": 0.22}}, "reaction_energy_eV": {"covered": {"rev-vdW-DF2": -0.39, "r²SCAN+rVV10": -0.58, "RPBE": 0.41, "signs": "differ, but only by RPBE's"}, "clean": {"rev-vdW-DF2": -0.06, "optB88-vdW": 0.04, "RPBE": -0.05}}, "rise_of_the_top_from_the_clean_face_eV": {"r²SCAN+rVV10": 2.04, "optB88-vdW": 1.95, "RPBE": 2.36, "signs": "agree"}, "rates": {"about": "By transition-state theory, at kT/h over the highest in free energy of the top and the two sides, with no tunnelling, diffusion or count of equivalent paths. Where two fragments meet, a constant is per site, and is to be multiplied by both coverages. The adsorbate's atoms vibrate harmonically on a rigid slab, with imaginary modes and those under 50 cm⁻¹ raised to that, which understates the entropy of what is loosely bound. They leave out the layer's own vibrations and the entropy of its arrangements.", "°C": [200, 300, 400], "forward": {"rev-vdW-DF2_zero_point_change_to_the_top_eV": -0.03, "rev-vdW-DF2_prefactor_over_the_top_at_300_°C_per_s": "1.2e+11", "log10_rate_constant_per_s": {"rev-vdW-DF2": [5.8, 6.7, 7.3], "r²SCAN+rVV10": [7.1, 7.7, 8.2], "optB88-vdW": [3.5, 4.8, 5.7], "RPBE": [-2.4, -0.1, 1.6], "range": [9.5, 7.8, 6.6], "range_without_RPBE": [3.6, 2.9, 2.5]}}, "backward": {"rev-vdW-DF2_zero_point_change_to_the_top_eV": -0.02, "rev-vdW-DF2_prefactor_over_the_top_at_300_°C_per_s": "4.7e+12", "log10_rate_constant_per_s": {"rev-vdW-DF2": [3.1, 4.8, 6.0], "r²SCAN+rVV10": [2.4, 4.2, 5.5], "optB88-vdW": [3.4, 5.1, 6.2], "RPBE": [3.4, 5.0, 6.2], "range": [1.0, 0.9, 0.7], "range_without_RPBE": [1.0, 0.9, 0.7]}}, "from_the_gas": {"about": "Of an ideal gas that is trapped at every collision, and then either leaves or takes this step, on 15 sites a nm². It assumes a free way to where the path begins, which may be a ready hole in the layer, so the real chance may be orders of magnitude lower.", "collisions_per_site_and_s_at_10_Pa": [8400.0, 7600.0, 7000.0], "log10_chance_per_collision_if_the_way_in_is_free": {"rev-vdW-DF2": [-7.3, -6.9, -6.6], "r²SCAN+rVV10": [-5.7, -5.6, -5.5], "optB88-vdW": [-7.6, -7.2, -6.8], "RPBE": [-22.7, -19.6, -17.4], "range": [17.0, 14.0, 11.9], "range_without_RPBE": [1.9, 1.6, 1.3]}}}, "in_rev-vdW-DF2": {"apart": {"Si3H8*": "it lies clear of the slab", "H*": "H to 2 Mo", "SiH3SiH2SiH2*": "Si to 2 Mo and 1 Si; H to 1 Mo"}, "along_the_path": {"before": {"eV_against_the_top_on_the_structures_mesh": -0.3, "parting_Si8–H9_Å": 1.58, "bonded": "H to 1 Mo"}, "top": {"eV_against_the_top_on_the_structures_mesh": 0.0, "parting_Si8–H9_Å": 1.93, "bonded": "Si to 1 Mo; H to 1 Mo"}, "after": {"eV_against_the_top_on_the_structures_mesh": -0.18, "parting_Si8–H9_Å": 2.21, "bonded": "Si to 2 Mo and 1 Si; H to 1 Mo and 1 Si; H to 1 Mo"}}, "at_the_top": {"bonds_to_the_slab_Å": {"Si8–Mo(s)": [2.75], "H9–Mo(s)": [1.77]}, "own_bonds_Å": {"Si1–H2": 1.49, "Si1–H3": 1.49, "Si1–H4": 1.49, "Si1–Si5": 2.35, "Si5–H6": 1.5, "Si5–H7": 1.49, "Si5–Si8": 2.37, "Si8–H10": 1.49, "Si8–H11": 1.51}, "bader_charge_e": -0.04, "bader_charges_e": {"Si1": 2.02, "Si5": 1.34, "Si8": 1.32}, "work_function_eV": {"the_layer_alone": 6.37, "with_it": 5.89}, "wavenumbers_cm-1": "25i 37 54 89 109 144 173 197 323 348 380 435 478 486 499 536 647 655 688 762 841 888 915 919 923 1688 2046 2127 2150 2170 2171 2184 2191", "to_the_nearest_spectators_Å": ["H10–F(l) 2.28", "H9–F(l) 2.30", "H7–F(l) 2.53"]}}, "notes": ["Si3H8* is bound differently on the clean face (Si to 1 Mo; H to 1 Mo (×3); Si to 2 Mo and 2 Si), so the two faces' values are of unlike states.", "In RPBE the reactant lies above the free molecule at this structure, so barriers and rates from that state mean little there."], "doubts": ["The barrier to getting through the layer from the gas has no estimate here, and may be what limits this step.", "Some of these results are doubtful; see the notes after them."], "notes_on_the_results": {"doubts": ["Si3H8*, with the layer, moves an atom of the slab by about 1.17 Å, so it doesn't simply lie on the face as that was cut.", "On PET-MAD 15 of 112 starts of Si3H8* broke up, so it may split where it reaches the slab, as most of those starts put it in a ready hole in the layer. Its state is only the lowest that stayed whole.", "On PET-MAD 9 of 48 starts of Si3H8* on the clean face broke up, so it may split as it lands. Its state is only the lowest that stayed whole.", "H*, with the layer, moves an atom of the slab by about 1.16 Å, so it doesn't simply lie on the face as that was cut.", "SiH3SiH2SiH2*, with the layer, moves an atom of the slab by about 1.26 Å, so it doesn't simply lie on the face as that was cut.", "The top, with the layer, moves an atom of the slab by about 1.18 Å, so it doesn't simply lie on the face as that was cut."]}, "run_times": ["a search for a fragment's layers with the learned potential PET-MAD (104 atoms): 5,550 s on 16 vCPUs (AMD EPYC).", "anneals by molecular dynamics, and relaxations with a learned potential, and not DFT (92 atoms): 136 s on one shared H100.", "relaxations with a learned potential, and not DFT (92 atoms): 2 s on one shared H100.", "rev-vdW-DF2 relaxation of a slab in our DFT code, 5 runs (92 atoms): 102 to 114 s each on 16 vCPUs (AMD EPYC).", "rev-vdW-DF2 single point on a slab in our DFT code, with a search for lower electronic states, 6 runs (92 to 103 atoms): 44 to 744 s each on 16 vCPUs (AMD EPYC, Intel Xeon).", "a search for a fragment's poses with the learned potential PET-MAD (83 atoms): 602 s on 16 vCPUs (AMD EPYC).", "a search for a step's saddles with the learned potential PET-MAD, 2 runs (83 to 103 atoms): 539 to 2,172 s each on 16 vCPUs (AMD EPYC, Intel Xeon).", "a search for a fragment's poses among spectators with the learned potential PET-MAD (103 atoms): 2,828 s on 16 vCPUs (Intel Xeon).", "rev-vdW-DF2 search for a saddle and its ends in our DFT code, with the learned potential PET-MAD choosing the steps (103 atoms): 5,762 s on 16 vCPUs (Intel Xeon).", "r²SCAN+rVV10 single point on a slab in our DFT code, with a search for lower electronic states, 3 runs (92 to 103 atoms): 194 to 484 s each on 16 vCPUs (AMD EPYC, Intel Xeon).", "optB88-vdW single point on a slab in our DFT code, with a search for lower electronic states, 3 runs (92 to 103 atoms): 101 to 208 s each on 16 vCPUs (Intel Xeon).", "RPBE single point on a slab in our DFT code, with a search for lower electronic states, 3 runs (92 to 103 atoms): 40 to 86 s each on 16 vCPUs (AMD EPYC, Intel Xeon).", "rev-vdW-DF2 force constants of an adsorbate by finite differences in our DFT code, 2 runs (103 atoms): 970 to 1,031 s each on 16 vCPUs (Intel Xeon)."]}